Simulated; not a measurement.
{"formula": "MgAu2F8", "space_group": "P2_1/c", "property": "point defect", "of": {"defect": "Cu on Mg's site"}, "method": {"name": "r²SCAN supercell at one k-point, searched from several starting structures in PBEsol, corrected for its size, and set against HSE06's band edges", "program": "VASP 6.6.1, with our DFT code for the band edges and the permittivity, and pydefect 0.10.1 for the correction", "known_error": "Twenty-four acceptors' levels were 0.26 eV from measured ones on average, and mostly too deep; formation energies were 0.5 eV off for Schottky and Frenkel pairs, nearly all in halides, and a like calculation of neutral oxygen vacancies was 0.8 eV off."}, "notes": ["Charges from +1 to −3 were calculated, in a supercell of 88 atoms whose images lie 11.1 Å apart. There, at one mean-value k-point, away from Γ, VASP relaxed 16 defect structures with PBEsol, and then, with r²SCAN, the best at each charge that the defect held. A relaxation stops, often at its first step in the second functional, once it is predicted to gain under 4 meV more in the first or 8 meV in the second, and that gain is counted. One that runs out of steps may have up to 50 meV left. The size correction (after Kumagai and Oba) uses a static permittivity of 3.8 to 4.9 by axis.", "The band edges are HSE06's, by our DFT code, 4.2 eV apart. Aligned by the mean electrostatic potential, HSE06's valence-band top lies 1.04 eV below r²SCAN's, and its conduction-band bottom 0.67 eV above r²SCAN's, whose gap is 2.47 eV with the supercell's settings. These values leave out spin–orbit coupling, which narrows the ground state's gap by 0.14 eV. Unless it is said below, a deep level stays put while those edges move, so its depth changes by that edge's shift.", "Each charge's spin was chosen at a k-point that splits degenerate levels, and in PBEsol unless another came close there, so a higher one may be the true one. Only the nearest neighbours are listed, so longer bonds may be left out.", "The remaining notes are on the crystal's structure and ground state.", "In our tests on compounds of Rh, Ir, Pd, Pt or Au with oxygen or a halogen, the gap in r²SCAN was typically 30 to 50% narrower than HSE06's, which may itself be too wide.", "With spin–orbit coupling a gap in r²SCAN is usually too narrow, so it needn't be nearer the real one than the gap without."], "caution": "Some of these results are doubtful; see the notes after them.", "structure": {"cell": {"a": 5.494, "b": 5.543, "c": 10.694, "beta": 109.55}, "sites": [["Mg", "2a", 0, 0, 0], ["Au", "4e", 0.3715, 0.206, 0.3363], ["F", "4e", 0.0739, 0.0986, 0.19], ["F", "4e", 0.1671, 0.2109, 0.4553], ["F", "4e", 0.3251, 0.6866, 0.521], ["F", "4e", 0.4287, 0.6974, 0.2788]], "relaxed_in": "r²SCAN", "starting_structure": "a measured one from the Crystallography Open Database"}, "values": {"stable_charges": null, "transition_levels": null, "formation_energy_with_fermi_level_at_valence_band_top_eV": null, "formation_energy_with_fermi_level_in_mid_gap_eV": null}, "ground_state": {"method": "r²SCAN", "program": "our DFT code", "energy_above_hull_meV_per_atom": 0, "magnetic_order": "none"}, "notes_on_the_results": {"notes": ["The defect's levels aren't settled, since at a charge of +1 and −3 a run didn't finish or didn't settle.", "The study goes on without counting those runs of the defect, so none of the numbers below is settled. That leaves no calculated state at a charge of −3, though one there may be stable. It may lie far lower, so any formation energy below may be far too high, and any charge beyond those that were calculated is a guess. As the Fermi level rises through the gap, the defect's charge goes from +1 to 0, then −1. (+1/0) lies 0.97 eV above the valence-band top and 3.21 eV below the conduction-band bottom. (0/−1) lies 3.44 eV above the valence-band top and 0.74 eV below the conduction-band bottom.", "At a charge of −1, it has 6 F at 2.01 Å, where Mg had 6 F at 1.98 to 2.01 Å. At a charge of 0, with one unpaired electron and 78% of the atoms' spin on one Cu, it has 6 F at 1.90 to 2.06 Å, where Mg had 6 F at 1.98 to 2.01 Å. At a charge of +1, with two unpaired electrons and 50% of the atoms' spin on one Cu, it has 6 F at 1.93 to 1.99 Å, where Mg had 6 F at 1.98 to 2.01 Å.", "Formation energy, not settled: 0.11 eV with the Fermi level in mid-gap (−0.86 eV at the valence-band top and −0.63 eV at the conduction-band bottom), under the conditions of growth that favour the defect most, with chemical potentials, counted from the elements at 0 K, of −3.66 eV for Cu and −9.70 eV for Mg, in equilibrium with solid CuAu₂F₈ (structure by analogy). Where the energy is below zero, the defect would form until it had moved the Fermi level.", "At a charge of +1 the defect can capture an electron from the conduction-band bottom, which frees 3.21 eV. Its luminescence isn't settled, since its levels aren't, so these numbers are only for information. The atoms then move, by 2.1 amu^½ Å in mass-weighted distance, and give 0.38 eV to phonons, so the emission peaks at 2.83 eV. Of that relaxation, 0.25 eV is the correction for the cell's size, mostly for the ions' polarisation beyond it. The motion and its forces are only those within the cell. By the forces that set off that motion, the phonons' mean energy is 56 meV, and so the Huang–Rhys factor is 6.8. That makes the band 0.34 eV wide at half its height in the cold, and 0.39 eV at 300 K. The two states' parabolas cross 5.3 eV up, which is the classical barrier to capture without light. Any error in HSE06's gap passes into these energies.", "At a charge of +1 and −3 at least one starting structure didn't settle, or rearranged the whole cell, and is left out. Where Cu has a partly filled d or f shell, its levels are less sure, since r²SCAN misplaces such a shell.", "The remaining notes are on the crystal's structure and ground state.", "Learned potentials relaxed some other structures of this formula and put them higher, and DFT didn't calculate them, so one may still be lower."]}, "run_times": {"this_property": ["Our DFT code, r²SCAN single point (22 atoms, 36 k-points): 12 s on 4 vCPUs (AMD EPYC).", "Our DFT code, HSE06 single point with band energies (22 atoms, 36 k-points, bands at 4 k-points): 2.1 min on 16 vCPUs (AMD EPYC).", "Our DFT code, r²SCAN single point with band energies (22 atoms, 72 k-points, bands at 4 k-points): 19 s on 4 vCPUs (AMD EPYC).", "Our DFT code, r²SCAN DFPT Γ-point phonons, permittivity and Born charges with their ground state (22 atoms, 48 k-points, further k-points of its own for the field's response): 86 s on 16 vCPUs (AMD EPYC).", "pydefect, finite-size charge corrections, 13 runs: 2 to 3 s each on 4 vCPUs, summing to 28 s.", "Its runs, timed or not, include those on the perfect crystal, and any on an element, but not those behind its hull of competing phases."]}}